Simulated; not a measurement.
{"formula": "Lu2WO6", "space_group": "P2/c", "property": "lattice thermal conductivity", "of": {"temperature_K": 300}, "method": {"name": "the phonons' Boltzmann equation with three-phonon, four-phonon and isotope scattering, and wave-like tunnelling between branches, on forces from r²SCAN", "program": "The DFT code, phono3py 4.13 and FourPhonon 1.3, with our own scripts for the force constants", "known_error": "In our test of r²SCAN near 300 K on 44 crystals that are bonded in three dimensions, it lay typically 13% above single crystals' measured values and 50% above polycrystals', and one in ten was off by a factor of 2."}, "notes": ["The conductivity is a mean over directions, for the perfect lattice as it is at 0 K, whether or not that survives to this temperature.", "The force constants were fitted to the forces in 70 randomly displaced supercells, with Born charges found by perturbation theory with r²SCAN.", "The strongest bonds set the cubic forces' share, which says little of a loosely held atom.", "The carriers' medians are weighted by the heat that each mode carries, and that of the free path needn't be the product of the other two. These medians follow whichever modes still carry the heat, so more scattering can raise them.", "Branches are counted from the lowest at each wavevector.", "The phonons' mesh has 135 wavevectors, and a listed mode's share of the heat is that of all its equivalent wavevectors together. The modes nearest Γ also stand for the longer waves that the mesh misses, so their shares, and those of the lowest frequencies, depend on the mesh.", "Tunnelling between branches is in the conductivity, and is left out of the shares of the heat and of the medians.", "The grains' walls are taken to scatter every phonon. The values by axis within one grain have the bulk crystal's tunnelling.", "An element's sites are numbered in the order in which the structure lists them.", "Wavevectors q are in the reciprocal axes of the conventional cell.", "The values leave out spin–orbit coupling.", "The remaining notes are on the crystal's structure and ground state.", "In a wide-gap oxide of Ti, V, Nb, Ta, Mo or W, the gap in r²SCAN is typically 0 to 15% below the measured edge of absorption, by our tests.", "With spin–orbit coupling a gap in r²SCAN is usually too narrow, so it needn't be nearer the real one than the gap without."], "caution": "The crystal's structure or ground state is in some doubt; see the notes after the results.", "structure": {"cell": {"a": 7.536, "b": 5.258, "c": 11.195, "beta": 104.74}, "sites": [["Lu", "2e", 0, 0.1833, 0.25], ["Lu", "2f", 0.5, 0.2395, 0.25], ["Lu", "4g", 0.2963, 0.3167, 0.9213], ["W", "4g", 0.2213, 0.2438, 0.6132], ["O", "4g", 0.012, 0.142, 0.8863], ["O", "4g", 0.1326, 0.3466, 0.4499], ["O", "4g", 0.2105, 0.4827, 0.2291], ["O", "4g", 0.2894, 0.036, 0.7744], ["O", "4g", 0.3476, 0.0332, 0.0696], ["O", "4g", 0.4396, 0.4588, 0.604]], "relaxed_in": "r²SCAN", "starting_structure": "a measured one from the Crystallography Open Database"}, "values": {"conductivity_W_per_m_K": 5.1, "conductivity_by_axis_W_per_m_K": {"a": 4.9, "b": 5.7, "c": 4.9}, "principal_conductivities_W_per_m_K": [4.4, 5.2, 5.7], "isotopically_pure_conductivity_W_per_m_K": 5.1, "conductivity_in_100_nm_grains_W_per_m_K": 3.2, "conductivity_by_axis_within_one_100_nm_grain_W_per_m_K": {"a": 3.3, "b": 3.4, "c": 3.2}, "frequency_below_which_heat_is_carried_in_100_nm_grains_cm-1": {"50%": 65, "90%": 166}, "percent_of_heat_by_the_lowest_three_branches_in_100_nm_grains": 53, "lattice_thermal_diffusivity_mm2_per_s": 1.9, "isochoric_heat_capacity_MJ_per_m3_K": 2.65, "heat_carriers": {"median_free_path_nm": 52, "median_speed_km_per_s": 2.7, "median_lifetime_ps": 16, "percent_of_heat_capacity_that_carries_half_the_heat": 0.48}, "frequency_below_which_heat_is_carried_cm-1": {"50%": 51, "90%": 129}, "percent_of_heat_by_frequency_cm-1": {"0 to 25": 5, "25 to 50": 43, "50 to 75": 25, "75 to 100": 12, "100 to 125": 4, "125 to 150": 4, "150 to 175": 1, "175 to 200": 1, "200 to 225": 0, "225 to 250": 0, "over 250": 5}, "percent_of_heat_by_branch": {"1": 19, "2": 28, "3": 20, "4": 4, "5": 9, "6": 2, "7 to 108": 19}, "modes_that_carry_the_most_heat": [{"branch": 3, "at": "q = (0, 1/9, 0)", "equivalent_wavevectors": 2, "frequency_cm-1": 41, "speed_km_per_s": 5.6, "lifetime_ps": 66, "percent_of_heat": 8.6}, {"branch": 2, "at": "q = (1/5, 1/9, 0)", "equivalent_wavevectors": 4, "frequency_cm-1": 35, "speed_km_per_s": 2.9, "lifetime_ps": 46, "percent_of_heat": 3.6}, {"branch": 3, "at": "q = (1/5, 0, 0)", "equivalent_wavevectors": 2, "frequency_cm-1": 48, "speed_km_per_s": 5.0, "lifetime_ps": 24, "percent_of_heat": 3.5}, {"branch": 5, "at": "q = (0, 1/9, 1/3)", "equivalent_wavevectors": 4, "frequency_cm-1": 67, "speed_km_per_s": 4.9, "lifetime_ps": 13, "percent_of_heat": 3.4}, {"branch": 1, "at": "q = (0, 0, 1/3)", "equivalent_wavevectors": 2, "frequency_cm-1": 30, "speed_km_per_s": 2.9, "lifetime_ps": 52, "percent_of_heat": 3.0}, {"branch": 3, "at": "q = (0, 0, 1/3)", "equivalent_wavevectors": 2, "frequency_cm-1": 54, "speed_km_per_s": 5.1, "lifetime_ps": 17, "percent_of_heat": 3.0}, {"branch": 2, "at": "q = (1/5, 1/9, −1/3)", "equivalent_wavevectors": 4, "frequency_cm-1": 41, "speed_km_per_s": 2.7, "lifetime_ps": 39, "percent_of_heat": 2.8}, {"branch": 2, "at": "q = (0, 1/9, 0)", "equivalent_wavevectors": 2, "frequency_cm-1": 21, "speed_km_per_s": 3.0, "lifetime_ps": 78, "percent_of_heat": 2.8}], "heat_capacity_weighted_anharmonic_linewidth_percent_of_frequency": 2.0, "cubic_forces_at_classical_thermal_displacements_percent_of_harmonic": 13, "four_phonon_percent_of_heat_carrying_phonons_scattering": 4, "tunnelling_percent_of_conductivity": 10}, "ground_state": {"method": "r²SCAN", "program": "dft", "energy_above_hull_meV_per_atom": 0, "magnetic_order": "none"}, "notes_on_the_results": {"notes": ["The direction of the lowest principal value lies 36° from the normal to b and c.", "The conductivity would be 4% higher without four-phonon scattering, and unchanged in the relaxation-time approximation.", "Our own correction for the longest sound waves, which phono3py's mesh samples poorly, gives 18% of the conductivity.", "Tunnelling isn't calculated again for the mean values without four-phonon scattering, with one isotope of each element and in grains, but is held at 0.49 W/(m K).", "By the fitted force constants, the lowest optical mode at Γ is 68 cm⁻¹, moving the atoms mostly along a, with 67% of its kinetic energy on Lu (30% on Lu2 and 19% on Lu1) and 26% on W; and the lowest mode of the waves that double the cell, at q = (0, 0, 1/2), is 44 cm⁻¹, with 59% of its kinetic energy on Lu (28% on Lu3 and 17% on Lu1), 28% on W and 13% on O.", "A separate calculation of its harmonic spectrum, by frozen waves, found no imaginary mode at its own wavevectors.", "The remaining notes are on the crystal's structure and ground state.", "Learned potentials relaxed some other structures of this formula and put them higher, and DFT didn't calculate them, so one may still be lower.", "The ground state's band edges weren't searched for again with spin–orbit coupling, so its gap with that may be too wide."]}, "run_times": {"this_property": ["Drawing of randomly displaced supercells: 4 s on 4 vCPUs (AMD EPYC).", "r²SCAN single point, 50 runs: from 23 s (108 atoms, 2 k-points) to 12 min (180 atoms, 6 k-points) on 4 vCPUs, summing to 92 min.", "r²SCAN single point, 21 runs: from 14 s (144 atoms, 2 k-points) to 91 s (180 atoms, 2 k-points) on 16 vCPUs, summing to 12 min.", "r²SCAN single point, 3 runs (180 atoms, 4 k-points): 4 s each on one H100 GPU, summing to 11 s.", "r²SCAN DFPT permittivity and Born charges with their ground state (36 atoms, 24 k-points, further k-points of its own for the field's response): 97 s on 4 vCPUs (AMD EPYC 9R45).", "phono3py and FourPhonon, phonon Boltzmann transport with three-phonon scattering and randomly sampled four-phonon processes, after a fit of force constants to given forces (36 atoms, 135 three-phonon q-points): 16 min on 16 vCPUs (Intel Xeon).", "Together these used 14 vCPU-hours and 11 s of an H100."]}}